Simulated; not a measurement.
{"formula": "BaYMg4", "space_group": "F-43m", "property": "orbital make-up of the electronic states", "method": {"name": "r²SCAN, with Löwdin's projections of the states", "program": "our DFT code", "known_error": "In our tests on 61 crystals, our DFT code and VASP agreed within 0.05 eV on a centre and 1 point on a share nine times in ten, but another choice of orbitals often changes a share by 10 to 60% of itself, and typically moves a centre by 0.1 eV, or by 0.3 for an early metal's d and 0.7 for a metal's p."}, "notes": ["Our DFT code projects the states on free atoms' orbitals, made orthogonal by Löwdin's method, and our own script averages over energy, so counts and shares are approximate.", "A shell's centre is the mean energy of the middle 80% of its filled states, over all its element's atoms, and its marks are the means around their 10% and 90% points. Its count includes its share of the bonds, so a formally empty shell has one too.", "Energies are from the Fermi level, and states are counted down to −17 eV. A shell may have gaps between its marks, so its centre is a mean and needn't be a level. Weight in a distant band can pull a mark far out, and the centre too.", "Densities of states are of both spins, and are converged to about 5%, except beside narrow peaks and in dips. Those at the Fermi level are averaged over about 0.1 eV, so beside a steep edge they take in its tail.", "The empty d shell of Ba is projected on for the shares, and not for the counts.", "The d shells of Ba and Y are wide enough to take in part of the neighbours' states, so their weight in the filled states and at the Fermi level can be too high.", "These states are calculated without spin–orbit coupling, which would split Ba 5p."], "caution": "Some of these results are doubtful; see the notes after them.", "structure": {"cell": {"a": 8.908}, "sites": [["Ba", "4a", 0, 0, 0], ["Y", "4c", 0.25, 0.25, 0.25], ["Mg", "16e", 0.6237, 0.6237, 0.6237]], "relaxed_in": "r²SCAN", "starting_structure": "a calculated one from the Alexandria database"}, "values": {"filled_shells": {"Ba 5p": {"electrons_per_atom": 6.0, "centre_eV": -13.74, "lower_mark_eV": -13.8, "upper_mark_eV": -13.7}, "Y 4d": {"electrons_per_atom": 2.4, "centre_eV": -0.91, "lower_mark_eV": -3.0, "upper_mark_eV": -0.1}}, "states_at_the_fermi_level_per_eV_per_atom": 0.66, "mean_states_per_eV_per_atom_in_ranges_from_the_fermi_level": {"−1.5 to 0 eV": 0.63, "−0.3 to 0 eV": 1.01, "0 to 0.3 eV": 0.64, "0 to 1.5 eV": 0.78}, "shares_at_the_fermi_level_percent": {"Y 4d": 39, "Ba 5d": 21, "the rest": 40}, "states_at_the_fermi_level_per_eV_per_atom_of_its_element": {"Ba 5d": 0.84, "Y 4d": 1.55}}, "ground_state": {"method": "r²SCAN", "program": "our DFT code", "energy_above_hull_meV_per_atom": 53, "magnetic_order": "none"}, "notes_on_the_results": {"notes": ["Within 1.5 eV of the Fermi level the density of states, per eV and atom and averaged over about 0.1 eV, is highest (1.32) at +0.90 eV. It stays above half of that from +0.38 to +1.13 eV. Within 1.5 eV of the Fermi level it is lowest (0.13) at the upper end of that range.", "The rest of the states lies in shells that aren't named, such as most elements' outer s, or in no orbital, as between the atoms. At the Fermi level it is so large that the named shells are a poor description. Most metals' empty p shells aren't projected on, so their neighbours' counts and shares take in part of that weight."]}, "run_times": {"this_property": ["Our DFT code, r²SCAN single point with density of states, 2 runs (6 atoms, 7×7×7 k-mesh, 13×13×13 k-mesh for the density of states): 21 to 25 s each on 4 vCPUs (AMD EPYC).", "Of these, the runs added for the analysis of the shells (methods run: r²SCAN) used 1.7 vCPU-minutes.", "Of these, the runs added for the analysis of the Fermi level (methods run: r²SCAN) used 84 vCPU-seconds.", "A calculation may also rest on runs that weren't added for it."]}}